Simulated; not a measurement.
{"fragment": "CH2NC(CH3)NC", "formula": "C4H5N2", "face": "Ni(111)", "about": "Part of a network of reactions for the thermal atomic layer deposition of Ni on itself. The slab was cut from the crystal at rev-vdW-DF2's lattice (a = 3.497 Å), and is 6.1 Å thick, with its lowest 50% of atoms held. It's a magnet in rev-vdW-DF2, with up to 0.7 μB on an atom, and the learned potentials that proposed its structures take no spin. In rev-vdW-DF2's tests of this slab with Cl, CO and an adatom, a finer k-mesh than the energies' moved an energy of adsorption by up to 0.01 eV (0.8%), a wider cell (where the site was the same) by 0.007 eV (0.4%), and more held layers by 0.01 eV (0.6%), where the percentages are of those energies' mean size. r²SCAN+rVV10 makes the clean slab a stronger magnet than rev-vdW-DF2 does (0.81 μB an atom against 0.65), and can stand apart on it: counted from CH₄ and H₂, it puts a C atom 0.48 eV higher, against at most 0.13 on the pure metals without spin.", "method": "Plane-wave PAW DFT. rev-vdW-DF2 made the structures and vibrations, from starts that learned potentials proposed, and r²SCAN+rVV10, optB88-vdW and RPBE are single points on those structures. optB88-vdW is close kin to rev-vdW-DF2, so their agreement shows little, and RPBE has no dispersion, so it binds large fragments too weakly. A star marks what is adsorbed. Each fragment is alone in its cell on a clean face, where a film that grows is crowded and rough. Energies are electronic, with no zero-point energy unless they say so. The slab is Ni64, with its lowest 32 atoms held, in a cell of 0.85 nm² by 25 Å, with a dipole correction. Its k-mesh is 2×2 shifted for structures and 3×3 shifted for energies, which are extrapolated from a Gaussian smearing of 0.2 eV. Each energy had a search for lower electronic states. rev-vdW-DF2's also tested for a magnet, and the other methods have spin only where it found one. Free molecules and solids were relaxed in rev-vdW-DF2 too, in cells and meshes of their own, and each method has one cutoff for them and the slab. Atoms count as bonded within 1.22 times the sum of their covalent radii plus 0.1 Å, and hollows of different stacking aren't told apart. Wavenumbers are with the slab held still, so by the reduced mass the stretch of a bond to one of its atoms is too low, by up to about half where that atom is much the lighter.", "search": "The learned potential PET-MAD relaxed 112 starts, which were made by docking it at random sites. It then tried 96 changes to the lowest. Another learned potential relaxed 144 more starts. DFT relaxed 5 of the proposed structures.", "known_errors": ["Against 9 binding energies of H, O and small molecules on Ru, Rh and Ir, derived from measurements, the mean absolute error was 0.33 eV (29% of the mean size) in rev-vdW-DF2, 0.49 (43%) in r²SCAN+rVV10, 0.33 (29%) in optB88-vdW and 0.29 (25%) in RPBE. In rev-vdW-DF2, all of them were too strong. RPBE's error is mostly that of NH₃ and two alkanes, which it binds too weakly or not at all. In rev-vdW-DF2, 7 differences between them of over 0.2 eV (0.61 on average) were 25% off, and 100% had the right sign. So rev-vdW-DF2 missed our pass mark (0.2 eV and 25%, with differences under 50% off and 85% right in sign). Trends between faces are barely tested. No measured case had a halogen, a precursor or a large ligand, or was on Mo or a compound.", "A random 75 early fragments were searched again, about three times as hard and from another seed. In rev-vdW-DF2 that found a state over 0.1 eV lower (3% of a mean formation energy) in 6 of them, by at most 0.8 eV. The larger ones among them had had about 50 to 65 starts on PET-MAD, where later ones have 112."], "formation_energy_eV": {"reaction": "4 CH4(g) + 2 NH3(g) → CH2NC(CH3)NC* + 8.5 H2(g)", "rev-vdW-DF2": 4.75, "r²SCAN+rVV10": 5.63, "optB88-vdW": 4.66, "RPBE": 6.75, "range": "2.09 eV, 38% of their mean size (0.97 eV without RPBE)", "signs": "agree"}, "in_rev-vdW-DF2": {"bonded": "C to 3 Ni; N to 1 Ni; C to 1 Ni", "bonds_to_the_slab_Å": {"C1–Ni(s)": [1.88, 1.89, 1.92], "N8–Ni(s)": [1.85], "C9–Ni(s)": [1.99]}, "own_bonds_Å": {"C1–N2": 1.29, "N2–C3": 1.35, "C3–C4": 1.5, "C3–N8": 1.33, "N8–C9": 1.43}, "bader_charge_e": -0.63, "bader_charges_e": {"C1": 0.26, "N2": -1.21, "C3": 1.03, "C4": 0.03, "N8": -1.11, "C9": 0.19}, "work_function_eV": {"clean": 5.33, "with_it": 4.4}, "d_band_centre_of_the_bonded_atoms_when_clean_eV": -1.46, "moment_of_the_cell_μB": {"clean": 41.45, "with_it": 39.04}, "largest_move_of_a_slab_atom_Å": 0.21, "wavenumbers_cm-1": "75 110 121 142 184 255 266 304 385 419 452 521 551 587 617 826 954 991 1006 1093 1105 1283 1346 1366 1387 1427 1429 1463 2901 2941 2972 3005 3063", "poses_and_their_eV_above_it_on_the_structures_mesh": [["C to 3 Ni; N to 1 Ni; C to 1 Ni", 0.0], ["C to 3 Ni; N to 1 Ni; C to 2 Ni", 0.08]], "structure_Å": "C1 0.00 0.00 1.28; N2 0.33 -0.36 2.48; C3 1.30 -1.25 2.79; C4 1.36 -1.75 4.20; H5 0.91 -2.75 4.26; H6 2.40 -1.84 4.55; H7 0.80 -1.08 4.86; N8 2.17 -1.68 1.88; C9 3.09 -2.76 2.04; H10 4.06 -2.44 2.44; H11 2.68 -3.63 2.59; Ni(s) -0.23 -1.33 -0.04; Ni(s) -1.36 0.82 0.20; Ni(s) 1.08 0.89 0.03; Ni(s) 2.29 -1.29 0.07; Ni(s) 3.51 -3.41 0.20"}, "run_times": ["a search for a fragment's poses with the learned potential PET-MAD (75 atoms): 653 s on 16 vCPUs (AMD EPYC).", "relaxations with a learned potential, and not DFT (75 atoms): 24 s on one shared H100.", "rev-vdW-DF2 relaxation of a slab, 6 runs (64 to 75 atoms): 78 to 804 s each on 16 vCPUs (AMD EPYC, Intel Xeon).", "rev-vdW-DF2 single point on a slab, with a search for lower electronic states, 4 runs (64 to 75 atoms): 123 to 535 s each on 16 vCPUs (AMD EPYC, Intel Xeon).", "r²SCAN+rVV10 single point on a slab, with a search for lower electronic states, 2 runs (64 to 75 atoms): 859 to 1,762 s each on 16 vCPUs (AMD EPYC, Intel Xeon).", "optB88-vdW single point on a slab, with a search for lower electronic states, 2 runs (64 to 75 atoms): 238 to 463 s each on 16 vCPUs (Intel Xeon).", "RPBE single point on a slab, with a search for lower electronic states, 2 runs (64 to 75 atoms): 173 to 187 s each on 16 vCPUs (AMD EPYC, Intel Xeon).", "rev-vdW-DF2 force constants of an adsorbate by finite differences in the DFT code, 2 runs (75 atoms): 965 to 2,508 s each on 16 vCPUs (AMD EPYC, Intel Xeon)."]}